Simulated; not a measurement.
{"formula": "Zn2VO(PO4)2", "space_group": "I4cm", "property": "core-level binding energy in X-ray photoemission", "of": {"line": "P 2p3/2"}, "method": {"name": "r²SCAN+U (U = 1 eV on V) without the valence electrons' spin–orbit coupling, with a core electron taken out of one atom in a supercell of 56 atoms, and the valence electrons relaxed (ΔSCF)", "program": "dft", "known_error": "We have set no line with a U against a measurement. Without one, r²SCAN's own energies in crystals with a gap were usually too high, by up to 1.3 eV for a 1s line and 3.8 for others."}, "notes": ["The spins were started in the crystal's antiferromagnetic order.", "Counted from the valence band's top, an energy tells as much of that top as of the atom's charge, and a spectrum that is counted from the Fermi level would lie higher.", "The energies are the calculation's own, with no measured line to set their scale. In the supercell, the DFT code's search for a lower state of the electrons was off. Satellites, vibrations and surfaces are left out.", "The remaining notes are on the crystal's structure and ground state.", "r²SCAN+U can choose the wrong magnetic order, or give one to a crystal that really has none.", "A U can give moments to a compound with one d electron that really has none, as it does the metal SrVO₃, and VO₂, whose ions really pair."], "values": {"binding_energy_from_the_valence_band_top_eV": 133.98, "counted_from": "the valence band's top"}, "structure": {"cell": {"a": 8.91, "c": 9.07}, "sites": [["Zn", "8c", 0.1182, 0.6182, 0], ["V", "4a", 0, 0, 0.164], ["P", "8c", 0.1937, 0.6937, 0.6448], ["O", "4a", 0, 0, 0.3382], ["O", "8c", 0.105, 0.605, 0.5275], ["O", "8c", 0.1493, 0.6493, 0.797], ["O", "16d", 0.1354, 0.173, 0.6121]], "relaxed_in": "r²SCAN+U (U = 1 eV on V)", "starting_structure": "a measured one from the Crystallography Open Database"}, "ground_state": {"method": "r²SCAN+U", "program": "dft", "energy_above_hull_meV_per_atom": 5, "magnetic_order": "antiferromagnetic"}, "notes_on_the_results": {"notes": ["The same calculation in plain r²SCAN gives 134.52 eV.", "The hole leaves the supercell charged. The DFT code adds 0.75 eV for its periodic images, with the electrons' permittivity of 2.9 to 3.1 that it gives in PBEsol+U."]}, "run_times": {"this_property": ["r²SCAN+U single point (28 atoms, 16 k-points, spin-polarised): 19 s on 4 vCPUs (AMD EPYC).", "PBEsol+U DFPT permittivity and Born charges with their ground state (28 atoms, 3×3×3 k-mesh, further k-points of its own for the field's response, spin-polarised): 48 s on 16 vCPUs (AMD EPYC).", "pydefect, image-charge correction: 2 s on 4 vCPUs (AMD EPYC).", "r²SCAN+U ΔSCF core-level binding energy from a ground state and a core-hole run (56 atoms, 8 k-points, spin-polarised): 2.3 min on 16 vCPUs (AMD EPYC).", "r²SCAN single point (28 atoms, 16 k-points, spin-polarised): 38 s on 4 vCPUs (AMD EPYC).", "r²SCAN ΔSCF core-level binding energy from a ground state and a core-hole run (56 atoms, 8 k-points, spin-polarised): 1.9 min on 16 vCPUs (AMD EPYC).", "Together these used 84 vCPU-minutes."]}}